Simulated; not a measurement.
{"formula": "SnHCl3", "space_group": "P2_1/c", "property": "orbital make-up of the electronic states", "method": {"name": "r²SCAN+rVV10, with Löwdin's projections of the states", "program": "our DFT code", "known_error": "In our tests on 61 crystals, our DFT code and VASP agreed within 0.05 eV on a centre and 1 point on a share nine times in ten, but another choice of orbitals often changes a share by 10 to 60% of itself, and typically moves a centre by 0.1 eV, or by 0.3 for an early metal's d and 0.7 for a metal's p."}, "notes": ["Our DFT code projects the states on free atoms' orbitals, made orthogonal by Löwdin's method, and our own script averages over energy, so counts and shares are approximate.", "A shell's centre is the mean energy of the middle 80% of its filled states, over all its element's atoms, and its marks are the means around their 10% and 90% points. Its count includes its share of the bonds, so a formally empty shell has one too.", "Energies are from the valence-band top, and states are counted down to −12 eV, or −17 for Sn 5s, Sn 5p and Cl 3p. A shell may have gaps between its marks, so its centre is a mean and needn't be a level. Weight in a distant band can pull a mark far out, and the centre too.", "The shares of the highest filled and the lowest empty state are means over any states that are degenerate with them. Those within 0.3 eV can differ, since a flatter band nearby can outweigh that state.", "The rest of the states lies in shells that aren't named, such as most elements' outer s, or in no orbital, as between the atoms.", "These states are calculated without spin–orbit coupling, which would split Sn 5p.", "The remaining notes are on the crystal's structure and ground state.", "The gap of a halide in r²SCAN+rVV10 is typically 25 to 35% too narrow, by our tests."], "structure": {"cell": {"a": 8.123, "b": 6.554, "c": 11.079, "beta": 116.42}, "sites": [["Sn", "4e", 0.1273, 0.2517, 0.1168], ["H", "4e", 0.3649, 0.7325, 0.9115], ["Cl", "4e", 0.056, 0.103, 0.3797], ["Cl", "4e", 0.1953, 0.5942, 0.4871], ["Cl", "4e", 0.4412, 0.6554, 0.8403]], "relaxed_in": "r²SCAN+rVV10", "starting_structure": "a calculated one from the Alexandria database"}, "values": {"filled_shells": {"Sn 5s": {"electrons_per_atom": 1.9, "centre_eV": -4.18, "lower_mark_eV": -7.7, "upper_mark_eV": -0.2}, "Sn 5p": {"electrons_per_atom": 1.4, "centre_eV": null, "lower_mark_eV": null, "upper_mark_eV": -0.5}, "H 1s": {"electrons_per_atom": 0.4, "centre_eV": -5.73, "lower_mark_eV": -6.2, "upper_mark_eV": -5.2}, "Cl 3p": {"electrons_per_atom": 5.4, "centre_eV": -2.34, "lower_mark_eV": -5.2, "upper_mark_eV": -1.0}}, "shares_within_0.3_eV_of_the_valence_band_top_percent": {"Cl 3p": 57, "Sn 5s": 31, "Sn 5p": 11, "the rest": 1}, "shares_within_0.3_eV_of_the_conduction_band_bottom_percent": {"Sn 5p": 76, "Cl 3p": 9, "H 1s": 1, "Sn 5s": 1, "the rest": 12}, "shares_of_the_highest_filled_state_percent": {"Cl 3p": 59, "Sn 5s": 31, "Sn 5p": 9, "the rest": 1}, "shares_of_the_lowest_empty_state_percent": {"Sn 5p": 80, "Cl 3p": 6, "the rest": 13}}, "ground_state": {"method": "r²SCAN+rVV10", "program": "our DFT code", "energy_above_hull_meV_per_atom": 30, "magnetic_order": "none"}, "notes_on_the_results": {"notes": ["Part of Sn 5p lies far down, among the s bands, which pull its lower mark down to −14.7 eV, and can pull its centre too, which comes out at −4.29 eV, so neither is given as a value."]}, "run_times": {"this_property": ["Our DFT code, r²SCAN+rVV10 single point with density of states (20 atoms, 48 k-points, 378-point k-mesh for the density of states): 23 s on 16 vCPUs (AMD EPYC)."]}}